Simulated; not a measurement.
{"material": "amorphous Si₅₅H₄₅ at 1.650 g/cm³", "nominal_atomic_percent": {"H": 45.0, "Si": 55.0}, "how_its_cells_were_made": "Learned potentials (NEPs) cooled 6 melts of about 147 atoms (starting temperature 2300 to 2500 K) at 5 to 330 K/ps, at the stated density. Of several coolings of each, the amorphous one of lowest energy was annealed by the learned potential PET-MAD. The amorphous ones were 6 from NEP89. VASP, in r²SCAN+rVV10 without spin, then relaxed each glass's atoms at 0 K. Springs hindered gas molecules from forming while it was hot. The density is an input. So fast a quench leaves far more dangling bonds than a real film has, and the composition may really crystallise or unmix.", "cell": "Number 2 of 6. One cell's values scatter about the glass's.", "atoms_in_the_cell": {"H": 66, "Si": 80}, "structure": {"method": "A learned potential's quench, last relaxed in r²SCAN+rVV10 by our DFT code.", "cubic_cell_side_angstrom": 13.254, "positions_angstrom": {"H": [[2.92, 4.99, 12.15], [3.66, 9.52, 2.43], [1.5, 1.56, 10.01], [1.84, 9.28, 1.48], [4.47, 3.41, 2.22], [0.7, 8.96, 10.15], [10.86, 4.45, 2.32], [6.72, 7.39, 12.49], [2.5, 2.01, 5.07], [3.22, 3.54, 8.04], [9.74, 2.38, 11.68], [6.02, 1.48, 5.63], [7.66, 5.82, 5.02], [4.4, 0.39, 9.91], [6.21, 5.18, 11.74], [7.78, 3.26, 10.56], [3.42, 7.37, 11.04], [5.36, 12.71, 0.99], [10.24, 2.26, 9.19], [8.73, 4.85, 11.9], [2.36, 11.38, 2.7], [5.54, 4.05, 8.28], [4.4, 0.72, 12.31], [2.16, 4.82, 9.37], [5.81, 9.51, 1.4], [8.11, 0.62, 2.61], [3.14, 1.36, 7.73], [0.69, 4.78, 7.11], [7.74, 2.84, 12.95], [7.27, 8.39, 3.94], [9.64, 2.64, 1.29], [3.12, 8.09, 4.56], [1.32, 6.63, 5.08], [0.88, 4.56, 11.28], [8.41, 11.86, 8.59], [13.24, 0.03, 13.05], [6.6, 2.56, 3.56], [4.95, 7.35, 7.09], [0.4, 1.11, 4.63], [6.01, 3.39, 0.37], [0.84, 6.55, 12.25], [10.91, 4.43, 7.98], [4.95, 12.7, 7.66], [12.41, 1.84, 10.25], [8.63, 2.48, 5.19], [3.07, 6.08, 3.09], [4.56, 10.36, 12.59], [10.66, 1.3, 3.18], [5.21, 8.08, 5.08], [11.21, 3.22, 4.2], [8.67, 4.39, 3.37], [12.29, 7.31, 4.67], [10.43, 0.11, 10.53], [0.02, 2.74, 13.11], [4.13, 6.88, 13.13], [13.25, 3.47, 2.57], [7.97, 0.24, 5.87], [7.34, 3.27, 7.07], [8.76, 9.55, 5.3], [6.79, 0.29, 8.12], [5.28, 7.01, 2.68], [11.71, 3.67, 11.49], [4.83, 5.43, 4.58], [6.64, 6.01, 7.13], [2.26, 0.73, 0.75], [2.04, 12.49, 10.17]], "Si": [[5.45, 10.98, 11.57], [0.37, 3.77, 6.07], [6.28, 6.03, 2.17], [6.08, 9.12, 4.47], [6.67, 10.66, 6.12], [10.74, 12.19, 5.3], [0.09, 1.7, 7.18], [10.21, 4.81, 6.72], [9.51, 10.47, 11.29], [3.51, 5.56, 0.14], [9.71, 1.43, 8.07], [12.64, 6.08, 8.66], [1.64, 12.05, 8.8], [0.38, 8.19, 8.89], [6.84, 9.38, 8.1], [0.46, 9.03, 2.01], [6.51, 6.49, 11.09], [5.33, 12.37, 2.45], [12.27, 3.82, 12.87], [8.09, 5.74, 3.6], [0.76, 4.57, 9.8], [11.53, 0.19, 7.19], [11.33, 13.22, 3.22], [7.47, 7.12, 7.68], [2.22, 3.44, 4.75], [2.07, 0.48, 7.18], [2.15, 5.63, 2.01], [4.29, 4.44, 7.56], [11.73, 10.01, 5.46], [8.5, 11.18, 1.34], [11.82, 6.36, 3.61], [9.3, 5.56, 13.08], [5.47, 2.24, 4.47], [0.11, 6.73, 1.92], [7.62, 7.04, 0.58], [3.09, 12.69, 5.33], [8.41, 6.82, 9.81], [10.73, 11.93, 1.38], [1.5, 3.47, 2.55], [12.23, 10.25, 0.71], [10.46, 8.49, 8.51], [7.7, 11.5, 12.35], [9.61, 7.1, 6.82], [1.59, 11.59, 3.96], [4.6, 11.61, 6.7], [8.96, 8.83, 1.31], [11.17, 12.07, 10.71], [7.59, 12.52, 3.02], [10.82, 6.69, 9.93], [5.04, 10.04, 2.57], [3.23, 10.34, 8.16], [4.37, 4.17, 5.25], [5.13, 4.26, 1.19], [8.3, 12.18, 5.25], [2.28, 8.26, 7.58], [9.9, 8.61, 5.08], [12.92, 6.06, 13.02], [8.58, 9.18, 9.6], [8.72, 3.0, 6.58], [1.83, 8.01, 5.3], [8.02, 0.01, 8.9], [12.19, 12.26, 12.8], [8.26, 2.36, 11.65], [9.72, 7.41, 3.11], [4.6, 7.5, 10.14], [10.54, 9.08, 12.88], [0.44, 9.61, 4.28], [12.48, 11.84, 8.73], [12.22, 9.73, 7.77], [10.97, 6.95, 12.21], [7.41, 0.27, 11.17], [5.03, 9.72, 9.6], [10.41, 3.89, 1.03], [3.97, 0.68, 3.54], [11.69, 4.42, 4.95], [3.98, 6.72, 8.02], [0.32, 2.29, 9.44], [0.39, 0.25, 3.4], [2.12, 1.27, 2.14], [5.08, 0.03, 11.18]]}}, "density": {"method": "It's an input.", "g_per_cm3": 1.65}, "pressure": {"method": "The static pressure at that density, in r²SCAN+rVV10 by our DFT code.", "known_error": "It was within 1.5 GPa of VASP's in 19 films. It depends on the quench, and isn't a prediction of a deposited film's stress.", "gpa": 1.0}, "thermal_conductivity": {"method": "Calculated by the harmonic theory of Allen and Feldman, in r²SCAN+rVV10 without spin, by our plane-wave PAW DFT code. That relaxed the cell's atoms again at its volume, to 0.003 eV/Å, and found its force constants by perturbation theory, at 500 eV and the k-point (¼, ¼, ¼). They were interpolated to 4×4×4 wavevectors, with the long-ranged forces of the Born charges. A mode's diffusivity sums its couplings to the others by the heat flux, and we gave that sum's delta function a Gaussian's standard deviation of 1.1 meV, which is four spacings of the lower half of the modes. The modes have Bose–Einstein statistics, and the structure is frozen at every temperature. Anharmonicity, the long free paths of sound waves, any electrons' heat and a film's interfaces are left out.", "known_error": "It failed its check, and can read far too low. For 17 films of silicon nitride, silicon and carbon at room temperature, it gave a median 0.7 of the measured value, and 0.4 to 1.0 for eight in ten. It told them apart no better than one constant does. Hydrogenated silicon came out at a third of the measured value, and a bulk diamond-like carbon at under a tenth. Three carbon films read 0.8 to 1.5 at room temperature, and 0.4 to 0.9 at 100 K.", "at_300_k_w_per_m_k": 0.387, "along_x_y_and_z_at_300_k_w_per_m_k": [0.443, 0.344, 0.374], "by_temperature_w_per_m_k": {"100 K": 0.244, "150 K": 0.303, "200 K": 0.342, "250 K": 0.369, "300 K": 0.387, "400 K": 0.41, "500 K": 0.423, "600 K": 0.431}}, "dielectric_response": {"method": "Perturbation theory in r²SCAN+rVV10 by our DFT code, on a shifted 2×2×2 mesh, with the ions' part from the harmonic modes at Γ. One soft mode can dominate that part in a cell.", "known_error": "These weren't checked against measurements, and defect levels in a quenched cell's gap can inflate them. In 16 cells the electronic constant was a median 7% above that of a method in VASP, and the static one 11%.", "electronic_dielectric_constant": 6.8, "static_dielectric_constant": 7.97, "mean_born_charges_e": {"H": -0.5, "Si": 0.41}}, "run_times": ["r²SCAN+rVV10 relaxation, perturbation theory with a field and Allen–Feldman sums in our DFT code (146 atoms): 2,794 s on 16 vCPUs (AMD EPYC)."]}